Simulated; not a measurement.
{"formula": "P2SeO7", "space_group": "Pa-3", "property": "spin–orbit splittings at the band edges", "method": {"name": "r²SCAN with spin–orbit coupling", "program": "dft", "known_error": "In our tests on 11 semiconductors with no atom heavier than tellurium, r²SCAN's split-off energies were typically 5% under the measured ones (in Carrier and Wei, arXiv:cond-mat/0403409), while its gaps are usually too narrow, and its spin splittings have had only one test against measurement (Sakano et al., arXiv:1205.3005)."}, "notes": ["The bands, and so the gap, were made self-consistent with spin–orbit coupling, with no atom moved.", "The crystal has an inversion, which with time reversal keeps every level twofold, so no band's spins are split.", "The remaining notes are on the crystal's structure and ground state.", "The gap in r²SCAN is typically 20 to 30% too narrow, by our tests."], "values": {"r²SCAN_gap_without_the_coupling_eV": 3.95, "r²SCAN_gap_with_the_coupling_eV": 3.79, "valence_top_at": "R", "conduction_bottom_at": "R", "valence_spin_splitting_meV": 0, "valence_spin_splitting_coefficient_α_eV_Å": 0, "conduction_spin_splitting_meV": 0, "conduction_spin_splitting_coefficient_α_eV_Å": 0}, "structure": {"cell": {"a": 8.154}, "sites": [["P", "8c", 0.3876, 0.3876, 0.3876], ["Se", "4a", 0, 0, 0], ["O", "4b", 0.5, 0.5, 0.5], ["O", "24d", 0.0462, 0.7141, 0.3903]], "relaxed_in": "r²SCAN", "starting_structure": "a calculated one from the Open Quantum Materials Database"}, "ground_state": {"method": "r²SCAN", "program": "dft", "energy_above_hull_meV_per_atom": 114, "magnetic_order": "none"}, "notes_on_the_results": {"notes": ["Without the coupling, neither edge is a threefold level that lies clear of the other bands, so no split-off energy is given."]}, "run_times": {"this_property": ["r²SCAN+SOC single point with band energies (40 atoms, 3×3×3 k-mesh, with a search for the band edges over many further k-points): 19 s on 16 vCPUs (AMD EPYC)."]}}